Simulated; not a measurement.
{"formula": "KAlF4", "space_group": "P4/mbm", "property": "Bader charges", "method": {"name": "r²SCAN, with Bader's analysis of the density", "program": "our DFT code", "known_error": "In our tests on over 100 crystals, our DFT code's and VASP's mean charges of an element differed by 0.01 e in the median, and by about 0.3 e at most, in perchlorates, where our DFT code's match a calculation with all the electrons."}, "notes": ["A Bader charge is not an oxidation state: in a salt it's usually smaller, and in an alloy it also counts how the atoms share the space.", "Our own script averages the atoms' charges, and gives any maximum of the density on a bond between two like atoms of a non-metal or metalloid to those atoms.", "The remaining notes are on the crystal's structure and ground state.", "The gap of a halide in r²SCAN is typically 25 to 35% too narrow, by our tests."], "structure": {"cell": {"a": 5.023, "c": 6.17}, "sites": [["K", "2c", 0, 0.5, 0.5], ["Al", "2a", 0, 0, 0], ["F", "4e", 0, 0, 0.2866], ["F", "4g", 0.1942, 0.6942, 0]], "relaxed_in": "r²SCAN", "starting_structure": "a measured one from the Crystallography Open Database"}, "values": {"mean_charges_e": {"K": 0.91, "Al": 2.65, "F": -0.89}, "mean_basin_volumes_Å3": {"K": 19.5, "Al": 3.0, "F": 13.8}}, "ground_state": {"method": "r²SCAN", "program": "our DFT code", "energy_above_hull_meV_per_atom": 0, "magnetic_order": "none"}, "run_times": {"this_property": ["Our DFT code, r²SCAN single point with Bader charges (12 atoms, 256 k-points): 11 s on 4 vCPUs (AMD EPYC)."]}}